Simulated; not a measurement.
{"formula": "CaPd2As2", "space_group": "I4/mmm", "property": "Bader charges", "method": {"name": "r²SCAN, with Bader's analysis of the density", "program": "our DFT code", "known_error": "In our tests on over 100 crystals, our DFT code's and VASP's mean charges of an element differed by 0.01 e in the median, and by about 0.3 e at most, in perchlorates, where our DFT code's match a calculation with all the electrons."}, "notes": ["A Bader charge is not an oxidation state: in a salt it's usually smaller, and in an alloy it also counts how the atoms share the space.", "Our own script averages the atoms' charges, and gives any maximum of the density on a bond between two like atoms of a non-metal or metalloid to those atoms.", "Electrons between the atoms, as in an electride, count as an atom's unless the density has a maximum there."], "values": {"mean_charges_e": {"Ca": 1.45, "Pd": -0.34, "As": -0.39}, "mean_basin_volumes_Å3": {"Ca": 14.1, "Pd": 19.4, "As": 20.9}}, "structure": {"cell": {"a": 4.305, "c": 10.213}, "sites": [["Ca", "2a", 0, 0, 0], ["Pd", "4d", 0, 0.5, 0.25], ["As", "4e", 0, 0, 0.38]], "relaxed_in": "r²SCAN", "starting_structure": "a calculated one from the Materials Project"}, "ground_state": {"method": "r²SCAN", "program": "our DFT code", "energy_above_hull_meV_per_atom": 15, "magnetic_order": "none"}, "run_times": {"this_property": ["Our DFT code, r²SCAN single point with Bader charges (5 atoms, 972 k-points): 7 s on 4 vCPUs (AMD EPYC)."]}}